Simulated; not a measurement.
{"formula": "BaFeAgP", "space_group": "P4/nmm", "property": "magnetocrystalline anisotropy and orbital moments", "method": {"name": "r²SCAN with spin–orbit coupling, in the projected form, by second variation, summed by tetrahedra", "program": "dft", "known_error": "On 20 ferromagnetic metals in our tests, given their measured structures and orders, it had the measured easy direction for 16 and the anisotropy constant within a factor of two for 10, but another order can reverse its sign. r²SCAN has no unique form for spins that can tilt. On 60 random magnets with small cells, in the DFT code but with smearing, older PAW data and coarser k-meshes, the spin–orbit part in its multicollinear form, which we trust less, differed from the projected form's by a median of 21%, and had the other sign for 6. In the projected form, second variation came within 10% of self-consistent runs for 56 of the 58 of those that had both."}, "notes": ["In the calculated order, spins are opposed in half of the Fe–Fe pairs at 2.77 Å and in all at 3.92 Å. The real crystal's pattern can be another.", "The anisotropy is for 0 K, and includes the dipolar energy. We haven't tested the orbital moments against measurements.", "The remaining notes are on the crystal's structure and ground state.", "r²SCAN puts the magnetic metals Cr, Fe and Co too low in energy beside many of their compounds, so one that has been made can seem unstable, most of all where that element is among its competing phases.", "In square sheets of Fe in tetrahedra, r²SCAN gives moments that are too large, and often a gap. Real crystals with such sheets are mostly metals, with smaller moments or, as in FeSe and LiFeAs, no magnetic order.", "r²SCAN can give a metal moments that are too large, or that the real one lacks, and can choose the wrong order."], "caution": "The crystal's structure or ground state is in some doubt; see the notes after the results.", "structure": {"origin_choice": 2, "cell": {"a": 3.916, "c": 11.804}, "sites": [["Ba", "2c", 0.25, 0.25, 0.2526], ["Fe", "2a", 0.75, 0.25, 0], ["Ag", "2b", 0.75, 0.25, 0.5], ["P", "2c", 0.25, 0.25, 0.8945]], "relaxed_in": "r²SCAN", "starting_structure": "a calculated one from the Alexandria database"}, "values": {"anisotropy_constant_MJ_per_m3": 0.25, "anisotropy_energy_meV_per_magnetic_atom": 0.14, "easy_axis": "[1 −1 0]", "hard_axis": "c", "direction_is_clear_of_the_k_point_error": true, "orbital_moments_μB": {"spins along [1 −1 0]": {"Fe": 0.064}, "spins along [110]": {"Fe": 0.062}}}, "ground_state": {"method": "r²SCAN", "program": "dft", "energy_above_hull_meV_per_atom": 103, "magnetic_order": "antiferromagnetic"}, "notes_on_the_results": {"notes": ["Spin–orbit coupling is added to the collinear state by second variation. In r²SCAN the spin moments within atomic spheres are Fe ±2.54 μB.", "The easiest direction is [1 −1 0]. Spins along [110] cost 0.143 meV per magnetic atom more, and along c, the hardest, 0.160. The barrier between the first two is K = 0.253 MJ/m³, to within about 0.010 from the k-points and how they are summed. The order has less symmetry than the crystal, and these directions are for one of its domains.", "In meV per magnetic atom, the energy along [110] less that along [1 −1 0] is made of +0.070 from spin–orbit coupling in second variation with smearing, −0.011 from removing the smearing and +0.084 from the dipolar fields between the atoms (without a sample's shape). Half the change in each element's spin–orbit energy is Ba +0.005, Fe +0.055, Ag −0.001, P +0.013. That splits what two elements cause together equally between them, and would add up to the first part if second order were exact.", "Orbital moments are means over a site's atoms, projected on orthogonalised (Löwdin) atomic orbitals, in second variation, and positive where parallel to the atom's spin.", "The dipolar part is summed over the spin density of the run without spin–orbit coupling. It leaves out each atom's field on itself, taking an atom to be all the points that lie nearest to it. With touching spheres as the atoms, it would be +0.080 meV per magnetic atom, in place of +0.084.", "In its projected form, r²SCAN sees the spin density only along the direction that is being tested, so a tilt of the spins away from that direction has no exchange field.", "The finest k-mesh has 1,176 points. The directions' energies are summed on it by tetrahedra, which have no smearing but converge more slowly with the k-mesh. The density, the spin and orbital moments and the elements' shares have a Gaussian smearing of 0.1 eV. The PAW data and the cutoff, of 561 eV, are the defaults of the DFT code.", "The remaining notes are on the crystal's structure and ground state.", "In its magnetic order, a distortion strains the crystal by up to 0.9%, which is averaged out in the structure that is given."]}, "run_times": {"this_property": ["r²SCAN single point (16 atoms, 147 k-points, spin-polarised): 41 s on 8 vCPUs (Intel Xeon).", "NumPy and SciPy, dipolar sum over the spin density: 13 s on 8 vCPUs (Intel Xeon).", "r²SCAN single point with force-theorem magnetic anisotropy, continued from the converged state (16 atoms, 147 k-points, 1,176-point k-mesh for the non-self-consistent bands, spin-polarised): 7.1 min on 8 vCPUs (Intel Xeon).", "Together these used 64 vCPU-minutes."]}}